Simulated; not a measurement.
{"series": "Cl on the dangling bonds in a stack of SiO₂ on the polar faces of Al₀.₂₅Ga₀.₇₅N", "what_changes": "the site", "about": "These values are gathered from the members' own records, and the series may have further members that aren't given here. A pair of members is compared in the methods that have both. The methods disagree on it if two put it in opposite orders, each by more than any stated margin, and it's otherwise too close to tell if one is within that margin. Signs are counted likewise. A percentage is null where the mean size is within the margin. Agreement between methods doesn't show that they're right.", "quantities": [{"quantity": "the binding energy against the free atoms or radicals, in eV, with the Fermi level at mid-gap in Al₀.₂₅Ga₀.₇₅N", "methods_and_checks": ["Plane-wave PAW DFT, with waves that fade out about a cutoff of 510 eV and end at 561, the one k-point (¼, ¼, ¼) and 0.01 eV of Gaussian smearing. The meta-GGA r²SCAN and the screened hybrid HSE06 each relaxed all the atoms, at a fixed lattice. The learned potential PET-MAD proposed the forms. Each defect is in its lowest held charge, and a group such as OH is whole unless a note says otherwise. A layer's band edges are calculated apart, in the same functional on a k-mesh, and lined up by the potential at its inner atoms. They are the bulk material's, and lack a thin layer's confinement, though a monolayer's are those of the lone sheet. A crystal's have r²SCAN's shift from spin–orbit coupling, which nothing else has, and a glass's lie in the tails of its bands. Against 10 measured activation energies of H₂'s reaction with dangling bonds and of the H's loss, with zero-point terms, HSE06 was 0.35 eV off on average (16% of their size). That missed our marks, but beat predicting no change between like cases. The others' mean misses were: HISS 0.36 eV (17%), r²SCAN 0.39 eV (18%). At the Si and Ge of a channel, its barriers counted from H₂ in the gas were on average 0.33 eV too low (21%), and its energies to free an H atom 0.48 eV too high (18%). Some of the measured barriers count from H₂ dissolved in the oxide, which could move that first error by 0.1 eV (6%) either way. Those are all in Si, SiGe, SiC or SiO₂, and no other material's, passivant's or step's energy was checked. r²SCAN's anharmonic X–H stretches were on average 2.6% from 12 measured ones, some of them on free surfaces. That failed our check, as it did no better between like cases than predicting no change. Against 10 measured levels of dangling bonds at Si and SiC under SiO₂, HSE06 was 0.58 eV off on average (28% of the gap). That failed our check, as it did no better between like cases than predicting no change. On Si its +1/0 levels were on average 0.31 eV too low (28%), and its 0/−1 levels 0.13 eV too high (12%). On SiC those of a C adatom over a second-layer C, which may not be the measured centre, were 2.01 eV too high (62%). On the hollow site, which was tried afterwards, its +1/0 level was 0.43 eV too low (13%), and its 0/−1 level 0.92 eV too high (28%). Against 46 measured levels of main-group defects in bulk crystals, placed in the middle of such stacks' channels, HSE06 gave a value for 43, and was 0.13 eV off on average (7% of the gap). That missed our marks, but beat predicting no change between like cases. Against 24 measured levels of transition metals placed likewise, HSE06 was 0.18 eV off on average (13% of the gap). That passed our check. Against 9 measured levels in insulators, which are less surely assigned, HSE06 gave a value for 7, and was 0.54 eV off on average (8% of the insulator's calculated gap), mostly too low. That missed our marks, but beat predicting no change between like cases. Against 36 measured valence offsets at insulators, HSE06 was 0.73 eV off on average (36% of their size), mostly too low. That missed our marks, but beat predicting no change between like cases. HSE06's isotropic hyperfine couplings were a median of 22% from 9 measured ones. That missed our marks, but beat predicting no change between like cases. For SiO₂ on the polar faces of Al₀.₂₅Ga₀.₇₅N, the HSE06 barrier for holes from Al₀.₂₅Ga₀.₇₅N into amorphous SiO₂, at its (0001) face, is 2.27 eV (70%) under one laboratory's measurement."], "members": [{"member": "a dangling bond on Ga, backed by three N, at H155, 0.5 Å into the Al₀.₂₅Ga₀.₇₅N from interface 1, the metal face, (0001), of Al₀.₂₅Ga₀.₇₅N under SiO₂", "note": "At mid-gap HSE06 has the charge +1 when bare, and 0 with the passivant. The stack was built round an H atom at this site, so a larger passivant may have less room than one that was there as the insulator grew. In HSE06 the passivant isn't only a cap, as it also bonds to other atoms: in charge 0, Al141 and Ga142. Such a charge's energies aren't those of one bond.", "HSE06": 3.13, "HISS": 3.26, "r²SCAN": 3.57}, {"member": "a dangling bond on Ga, backed by three N, at H156, 0.6 Å into the Al₀.₂₅Ga₀.₇₅N from interface 1, the metal face, (0001), of Al₀.₂₅Ga₀.₇₅N under SiO₂", "note": "At mid-gap HSE06 has the charge +1 when bare, and 0 with the passivant. The stack was built round an H atom at this site, so a larger passivant may have less room than one that was there as the insulator grew. In HSE06 the passivant isn't only a cap, as it also bonds to other atoms: in charge −1, Al136; in charge −2, Al136 and Ga137. Such a charge's energies aren't those of one bond. In HSE06's charge 0 the passivant has left the defect's own atoms, and bonds to Al136 and Ga137. With the passivant: In HSE06's charge 0 every held start rebonded, so that the defect left the site at which it was made, or spread into the glass. A level to a charge that stayed includes that rearrangement, which needn't be undone when the carrier returns. With the passivant: In r²SCAN charge −1 lies 0.56 eV lower, by its relaxation alone, once the defect has moved to a site nearby, which isn't counted here. With the passivant: In r²SCAN charge −2 lies 0.21 eV lower, by its relaxation alone, once the defect has moved to a site nearby, which isn't counted here. ", "HSE06": 2.47, "HISS": 2.57, "r²SCAN": 2.91}], "agreement": {"margin": 0.05, "all methods": {"on_each_member's_sign": {"agree": 2, "disagree": 0}, "on_each_pair's_order": {"agree": 1, "disagree": 0}}, "HISS against HSE06": {"on_each_member's_sign": {"agree": 2, "disagree": 0}, "on_each_pair's_order": {"agree": 1, "disagree": 0}, "mean_difference": 0.115, "mean_absolute_difference_as_percent_of_the_mean_size": 4.1, "mean_absolute_difference_in_changes_between_members_as_percent_of_their_mean_size": 4.5}, "r²SCAN against HSE06": {"on_each_member's_sign": {"agree": 2, "disagree": 0}, "on_each_pair's_order": {"agree": 1, "disagree": 0}, "mean_difference": 0.44, "mean_absolute_difference_as_percent_of_the_mean_size": 15.7, "mean_absolute_difference_in_changes_between_members_as_percent_of_their_mean_size": 0.0}}}, {"quantity": "the energy that passivation takes up, in eV, with atoms exchanged with their elements and the Fermi level at mid-gap in Al₀.₂₅Ga₀.₇₅N", "methods_and_checks": ["Plane-wave PAW DFT, with waves that fade out about a cutoff of 510 eV and end at 561, the one k-point (¼, ¼, ¼) and 0.01 eV of Gaussian smearing. The meta-GGA r²SCAN and the screened hybrid HSE06 each relaxed all the atoms, at a fixed lattice. The learned potential PET-MAD proposed the forms. Each defect is in its lowest held charge, and a group such as OH is whole unless a note says otherwise. A layer's band edges are calculated apart, in the same functional on a k-mesh, and lined up by the potential at its inner atoms. They are the bulk material's, and lack a thin layer's confinement, though a monolayer's are those of the lone sheet. A crystal's have r²SCAN's shift from spin–orbit coupling, which nothing else has, and a glass's lie in the tails of its bands. Against 10 measured activation energies of H₂'s reaction with dangling bonds and of the H's loss, with zero-point terms, HSE06 was 0.35 eV off on average (16% of their size). That missed our marks, but beat predicting no change between like cases. The others' mean misses were: HISS 0.36 eV (17%), r²SCAN 0.39 eV (18%). At the Si and Ge of a channel, its barriers counted from H₂ in the gas were on average 0.33 eV too low (21%), and its energies to free an H atom 0.48 eV too high (18%). Some of the measured barriers count from H₂ dissolved in the oxide, which could move that first error by 0.1 eV (6%) either way. Those are all in Si, SiGe, SiC or SiO₂, and no other material's, passivant's or step's energy was checked. r²SCAN's anharmonic X–H stretches were on average 2.6% from 12 measured ones, some of them on free surfaces. That failed our check, as it did no better between like cases than predicting no change. Against 10 measured levels of dangling bonds at Si and SiC under SiO₂, HSE06 was 0.58 eV off on average (28% of the gap). That failed our check, as it did no better between like cases than predicting no change. On Si its +1/0 levels were on average 0.31 eV too low (28%), and its 0/−1 levels 0.13 eV too high (12%). On SiC those of a C adatom over a second-layer C, which may not be the measured centre, were 2.01 eV too high (62%). On the hollow site, which was tried afterwards, its +1/0 level was 0.43 eV too low (13%), and its 0/−1 level 0.92 eV too high (28%). Against 46 measured levels of main-group defects in bulk crystals, placed in the middle of such stacks' channels, HSE06 gave a value for 43, and was 0.13 eV off on average (7% of the gap). That missed our marks, but beat predicting no change between like cases. Against 24 measured levels of transition metals placed likewise, HSE06 was 0.18 eV off on average (13% of the gap). That passed our check. Against 9 measured levels in insulators, which are less surely assigned, HSE06 gave a value for 7, and was 0.54 eV off on average (8% of the insulator's calculated gap), mostly too low. That missed our marks, but beat predicting no change between like cases. Against 36 measured valence offsets at insulators, HSE06 was 0.73 eV off on average (36% of their size), mostly too low. That missed our marks, but beat predicting no change between like cases. HSE06's isotropic hyperfine couplings were a median of 22% from 9 measured ones. That missed our marks, but beat predicting no change between like cases. For SiO₂ on the polar faces of Al₀.₂₅Ga₀.₇₅N, the HSE06 barrier for holes from Al₀.₂₅Ga₀.₇₅N into amorphous SiO₂, at its (0001) face, is 2.27 eV (70%) under one laboratory's measurement."], "members": [{"member": "a dangling bond on Ga, backed by three N, at H155, 0.5 Å into the Al₀.₂₅Ga₀.₇₅N from interface 1, the metal face, (0001), of Al₀.₂₅Ga₀.₇₅N under SiO₂", "note": "At mid-gap HSE06 has the charge +1 when bare, and 0 with the passivant. The stack was built round an H atom at this site, so a larger passivant may have less room than one that was there as the insulator grew. In HSE06 the passivant isn't only a cap, as it also bonds to other atoms: in charge 0, Al141 and Ga142. Such a charge's energies aren't those of one bond.", "HSE06": -1.83, "HISS": -2.05, "r²SCAN": -2.28}, {"member": "a dangling bond on Ga, backed by three N, at H156, 0.6 Å into the Al₀.₂₅Ga₀.₇₅N from interface 1, the metal face, (0001), of Al₀.₂₅Ga₀.₇₅N under SiO₂", "note": "At mid-gap HSE06 has the charge +1 when bare, and 0 with the passivant. The stack was built round an H atom at this site, so a larger passivant may have less room than one that was there as the insulator grew. In HSE06 the passivant isn't only a cap, as it also bonds to other atoms: in charge −1, Al136; in charge −2, Al136 and Ga137. Such a charge's energies aren't those of one bond. In HSE06's charge 0 the passivant has left the defect's own atoms, and bonds to Al136 and Ga137. With the passivant: In HSE06's charge 0 every held start rebonded, so that the defect left the site at which it was made, or spread into the glass. A level to a charge that stayed includes that rearrangement, which needn't be undone when the carrier returns. With the passivant: In r²SCAN charge −1 lies 0.56 eV lower, by its relaxation alone, once the defect has moved to a site nearby, which isn't counted here. With the passivant: In r²SCAN charge −2 lies 0.21 eV lower, by its relaxation alone, once the defect has moved to a site nearby, which isn't counted here. ", "HSE06": -1.17, "HISS": -1.36, "r²SCAN": -1.61}], "agreement": {"margin": 0.05, "all methods": {"on_each_member's_sign": {"agree": 2, "disagree": 0}, "on_each_pair's_order": {"agree": 1, "disagree": 0}}, "HISS against HSE06": {"on_each_member's_sign": {"agree": 2, "disagree": 0}, "on_each_pair's_order": {"agree": 1, "disagree": 0}, "mean_difference": -0.205, "mean_absolute_difference_as_percent_of_the_mean_size": 13.7, "mean_absolute_difference_in_changes_between_members_as_percent_of_their_mean_size": 4.5}, "r²SCAN against HSE06": {"on_each_member's_sign": {"agree": 2, "disagree": 0}, "on_each_pair's_order": {"agree": 1, "disagree": 0}, "mean_difference": -0.445, "mean_absolute_difference_as_percent_of_the_mean_size": 29.7, "mean_absolute_difference_in_changes_between_members_as_percent_of_their_mean_size": 1.5}}}]}